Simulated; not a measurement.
{"material": "amorphous Zr₀.₇La₀.₃O₁.₅₉N₀.₁₈ on 4H-SiC", "family": "amorphous insulators on GaN and silicon carbide", "design": {"channel": "4H-SiC", "host": "Zr", "guest": "La", "share": 0.3, "nitrogen": 0.1}, "what": "one periodic stack of amorphous Zr₀.₇La₀.₃O₁.₅₉N₀.₁₈ and 4H-SiC(0001), with two interfaces", "formula": "La10Zr23C120H24N6O64Si120", "method": "Quenched from the melt with the learned potential PET-MAD, and partly relaxed in r²SCAN with the channel's inner planes held. The barriers use this stack's line-up, HSE06 edges for the channel, and dielectric-dependent PBE0 edges for the vibrating glass. The channel is two mirrored halves, whose backs are capped with hydrogen and face each other across a gap.", "check_against_measurements": {"summary": "Barriers for holes were compared with 18 photoemission values from three groups, mostly of simple oxides on GaN. A change of insulator within one group's values was 0.63 eV off, against 1.03 eV for predicting no change, but among the metal oxides alone it was hardly better than predicting no change. Barriers for electrons failed the same check (1.6 eV off, no better than no change), and oxynitrides, the interface's own dipole and the other properties are unchecked.", "properties": {"barrier for holes": {"bar": "missed, with an error in a change of 0.63 eV, where 0.5 was allowed and predicting no change gives 1.03", "least_change_taken_as_resolved": "0.65 eV"}}, "failed": {"barrier for electrons": "an error in a change of 1.63 eV, against a bar of 0.50 and 1.60 for predicting no change"}}, "known_limit": "Against 12 measured cases on GaN and SiC, ten of this method's conduction edges were within about 0.8 eV, as often high as low. MgO's was about 3 eV too low, and that of an oxide of Al and Ti 1.5 eV too high. So a change in the barrier for electrons between insulators was no better than predicting none.", "caveats": ["By our own rule, a cell is partly crystallised if its cations' strongest Bragg peak is over half a perfect crystal's. Glassy ones have 0.15 to 0.4 of it, and some lie between.", "The hybrid's gaps of these glasses can miss those of real films by about 2 eV either way. Silica's is 9.9 eV against a measured 8.9 (Afanas'ev and Stesmans, 2000), and MgO's barriers on GaN are 2.3 eV for holes and 0.1 for electrons, against a measured 1.2 and 2.8 (Supardan and colleagues, 2019)."], "quench_ps": 13.8, "partly_crystallised": false, "strongest_bragg_peak_of_the_cations": 0.399, "barriers_ev": {"electrons": 0.177, "holes": 1.399}, "r2scan_gap_at_one_k_point_ev": 2.368, "largest_force_left_ev_angstrom": 0.12, "structure_from_learned_potential": {"lattice_angstrom": [[9.228, 5.328, 0.0], [-9.228, 5.328, 0.0], [0.0, 0.0, 44.439]], "sites_fractional": [["Si", 0.9992, 0.5023, 0.6153], ["Si", 0.1661, 0.8369, 0.6174], ["Si", 0.9978, 0.9975, 0.6157], ["Si", 0.1666, 0.3321, 0.616], ["Si", 0.3288, 0.6658, 0.614], ["Si", 0.3375, 0.168, 0.6176], ["Si", 0.496, 0.5005, 0.617], ["Si", 0.6635, 0.8332, 0.6163], ["Si", 0.4987, 0.9979, 0.6183], ["Si", 0.6668, 0.335, 0.6171], ["Si", 0.8292, 0.6633, 0.6173], ["Si", 0.837, 0.1688, 0.6173], ["C", 0.164, 0.6702, 0.602], ["C", 0.3345, 0.0009, 0.6032], ["C", 0.1679, 0.1655, 0.6032], ["C", 0.3313, 0.4986, 0.6018], ["C", 0.4978, 0.8338, 0.6023], ["C", 0.5007, 0.3355, 0.6032], ["C", 0.6637, 0.666, 0.6031], ["C", 0.8322, 0.0002, 0.6025], ["C", 0.6663, 0.1664, 0.6042], ["C", 0.831, 0.4991, 0.6021], ["C", 0.9975, 0.8311, 0.6029], ["C", 0.0017, 0.335, 0.6022], ["Si", 0.1659, 0.6677, 0.5597], ["Si", 0.3337, 0.0001, 0.5604], ["Si", 0.1671, 0.1664, 0.5602], ["Si", 0.3331, 0.4994, 0.5596], ["Si", 0.4998, 0.834, 0.5599], ["Si", 0.5003, 0.3337, 0.5603], ["Si", 0.6661, 0.6664, 0.5603], ["Si", 0.833, 0.0, 0.5601], ["Si", 0.6664, 0.1665, 0.5607], ["Si", 0.8325, 0.4997, 0.5599], ["Si", 0.9995, 0.8326, 0.5602], ["Si", 0.0003, 0.3335, 0.5599], ["C", 0.1667, 0.5, 0.546], ["C", 0.3333, 0.8333, 0.546], ["C", 0.1667, 1.0, 0.546], ["C", 0.3333, 0.3333, 0.546], ["C", 0.5, 0.6667, 0.546], ["C", 0.5, 0.1667, 0.546], ["C", 0.6667, 0.5, 0.546], ["C", 0.8333, 0.8333, 0.546], ["C", 0.6667, 1.0, 0.546], ["C", 0.8333, 0.3333, 0.546], ["C", 0.0, 0.6667, 0.546], ["C", 0.0, 0.1667, 0.546], ["Si", 0.1667, 0.5, 0.5034], ["Si", 0.3333, 0.8333, 0.5034], ["Si", 0.1667, 1.0, 0.5034], ["Si", 0.3333, 0.3333, 0.5034], ["Si", 0.5, 0.6667, 0.5034], ["Si", 0.5, 0.1667, 0.5034], ["Si", 0.6667, 0.5, 0.5034], ["Si", 0.8333, 0.8333, 0.5034], ["Si", 0.6667, 1.0, 0.5034], ["Si", 0.8333, 0.3333, 0.5034], ["Si", 0.0, 0.6667, 0.5034], ["Si", 0.0, 0.1667, 0.5034], ["C", 0.1667, 0.6667, 0.4892], ["C", 0.3333, 0.0, 0.4892], ["C", 0.1667, 0.1667, 0.4892], ["C", 0.3333, 0.5, 0.4892], ["C", 0.5, 0.8333, 0.4892], ["C", 0.5, 0.3333, 0.4892], ["C", 0.6667, 0.6667, 0.4892], ["C", 0.8333, 0.0, 0.4892], ["C", 0.6667, 0.1667, 0.4892], ["C", 0.8333, 0.5, 0.4892], ["C", 0.0, 0.8333, 0.4892], ["C", 0.0, 0.3333, 0.4892], ["Si", 0.1667, 0.6667, 0.4467], ["Si", 0.3333, 0.0, 0.4467], ["Si", 0.1667, 0.1667, 0.4467], ["Si", 0.3333, 0.5, 0.4467], ["Si", 0.5, 0.8333, 0.4467], ["Si", 0.5, 0.3333, 0.4467], ["Si", 0.6667, 0.6667, 0.4467], ["Si", 0.8333, 0.0, 0.4467], ["Si", 0.6667, 0.1667, 0.4467], ["Si", 0.8333, 0.5, 0.4467], ["Si", 0.0, 0.8333, 0.4467], ["Si", 0.0, 0.3333, 0.4467], ["C", 1.0, 0.5, 0.4327], ["C", 0.1667, 0.8333, 0.4327], ["C", 0.0, 0.0, 0.4327], ["C", 0.1667, 0.3333, 0.4327], ["C", 0.3333, 0.6667, 0.4327], ["C", 0.3333, 0.1667, 0.4327], ["C", 0.5, 0.5, 0.4327], ["C", 0.6667, 0.8333, 0.4327], ["C", 0.5, 1.0, 0.4327], ["C", 0.6667, 0.3333, 0.4327], ["C", 0.8333, 0.6667, 0.4327], ["C", 0.8333, 0.1667, 0.4327], ["Si", 1.0, 0.5, 0.39], ["Si", 0.1667, 0.8333, 0.39], ["Si", 0.0, 0.0, 0.39], ["Si", 0.1667, 0.3333, 0.39], ["Si", 0.3333, 0.6667, 0.39], ["Si", 0.3333, 0.1667, 0.39], ["Si", 0.5, 0.5, 0.39], ["Si", 0.6667, 0.8333, 0.39], ["Si", 0.5, 1.0, 0.39], ["Si", 0.6667, 0.3333, 0.39], ["Si", 0.8333, 0.6667, 0.39], ["Si", 0.8333, 0.1667, 0.39], ["C", 0.1667, 0.6667, 0.3758], ["C", 0.3333, 0.0, 0.3758], ["C", 0.1667, 0.1667, 0.3758], ["C", 0.3333, 0.5, 0.3758], ["C", 0.5, 0.8333, 0.3758], ["C", 0.5, 0.3333, 0.3758], ["C", 0.6667, 0.6667, 0.3758], ["C", 0.8333, 0.0, 0.3758], ["C", 0.6667, 0.1667, 0.3758], ["C", 0.8333, 0.5, 0.3758], ["C", 0.0, 0.8333, 0.3758], ["C", 0.0, 0.3333, 0.3758], ["H", 0.1667, 0.6667, 0.3518], ["H", 0.3333, 0.0, 0.3518], ["H", 0.1667, 0.1667, 0.3518], ["H", 0.3333, 0.5, 0.3518], ["H", 0.5, 0.8333, 0.3518], ["H", 0.5, 0.3333, 0.3518], ["H", 0.6667, 0.6667, 0.3518], ["H", 0.8333, 0.0, 0.3518], ["H", 0.6667, 0.1667, 0.3518], ["H", 0.8333, 0.5, 0.3518], ["H", 0.0, 0.8333, 0.3518], ["H", 0.0, 0.3333, 0.3518], ["Si", 0.9996, 0.4982, 0.001], ["Si", 0.1663, 0.8358, 0.9987], ["Si", 0.9972, 0.0022, 0.9965], ["Si", 0.1743, 0.3413, 0.9989], ["Si", 0.3323, 0.6751, 0.0011], ["Si", 0.3306, 0.168, 0.9998], ["Si", 0.5022, 0.4965, 0.0029], ["Si", 0.6589, 0.8281, 0.9996], ["Si", 0.5023, 0.0054, 0.9991], ["Si", 0.6691, 0.3341, 0.0007], ["Si", 0.8322, 0.6669, 0.9992], ["Si", 0.8359, 0.1655, 0.9995], ["C", 0.1634, 0.6686, 0.0142], ["C", 0.3324, 0.001, 0.0133], ["C", 0.1643, 0.1687, 0.0128], ["C", 0.3375, 0.5066, 0.0143], ["C", 0.4997, 0.8383, 0.0144], ["C", 0.4997, 0.3295, 0.015], ["C", 0.6677, 0.6661, 0.0144], ["C", 0.8302, 0.9961, 0.013], ["C", 0.6698, 0.1683, 0.0139], ["C", 0.8344, 0.5023, 0.0142], ["C", 0.9992, 0.8356, 0.0121], ["C", 0.0034, 0.3338, 0.0136], ["Si", 0.166, 0.6673, 0.0568], ["Si", 0.333, 0.9999, 0.0562], ["Si", 0.1655, 0.1667, 0.0559], ["Si", 0.3337, 0.501, 0.0568], ["Si", 0.5003, 0.8347, 0.0567], ["Si", 0.4997, 0.332, 0.0572], ["Si", 0.6675, 0.667, 0.0569], ["Si", 0.8329, 0.9991, 0.0559], ["Si", 0.6671, 0.1666, 0.0565], ["Si", 0.8336, 0.5007, 0.0568], ["Si", 0.9998, 0.834, 0.0558], ["Si", 0.0007, 0.3331, 0.0564], ["C", 0.1667, 0.5, 0.0707], ["C", 0.3333, 0.8333, 0.0707], ["C", 0.1667, 1.0, 0.0707], ["C", 0.3333, 0.3333, 0.0707], ["C", 0.5, 0.6667, 0.0707], ["C", 0.5, 0.1667, 0.0707], ["C", 0.6667, 0.5, 0.0707], ["C", 0.8333, 0.8333, 0.0707], ["C", 0.6667, 1.0, 0.0707], ["C", 0.8333, 0.3333, 0.0707], ["C", 0.0, 0.6667, 0.0707], ["C", 0.0, 0.1667, 0.0707], ["Si", 0.1667, 0.5, 0.1133], ["Si", 0.3333, 0.8333, 0.1133], ["Si", 0.1667, 1.0, 0.1133], ["Si", 0.3333, 0.3333, 0.1133], ["Si", 0.5, 0.6667, 0.1133], ["Si", 0.5, 0.1667, 0.1133], ["Si", 0.6667, 0.5, 0.1133], ["Si", 0.8333, 0.8333, 0.1133], ["Si", 0.6667, 1.0, 0.1133], ["Si", 0.8333, 0.3333, 0.1133], ["Si", 0.0, 0.6667, 0.1133], ["Si", 0.0, 0.1667, 0.1133], ["C", 0.1667, 0.6667, 0.1275], ["C", 0.3333, 0.0, 0.1275], ["C", 0.1667, 0.1667, 0.1275], ["C", 0.3333, 0.5, 0.1275], ["C", 0.5, 0.8333, 0.1275], ["C", 0.5, 0.3333, 0.1275], ["C", 0.6667, 0.6667, 0.1275], ["C", 0.8333, 0.0, 0.1275], ["C", 0.6667, 0.1667, 0.1275], ["C", 0.8333, 0.5, 0.1275], ["C", 0.0, 0.8333, 0.1275], ["C", 0.0, 0.3333, 0.1275], ["Si", 0.1667, 0.6667, 0.17], ["Si", 0.3333, 0.0, 0.17], ["Si", 0.1667, 0.1667, 0.17], ["Si", 0.3333, 0.5, 0.17], ["Si", 0.5, 0.8333, 0.17], ["Si", 0.5, 0.3333, 0.17], ["Si", 0.6667, 0.6667, 0.17], ["Si", 0.8333, 0.0, 0.17], ["Si", 0.6667, 0.1667, 0.17], ["Si", 0.8333, 0.5, 0.17], ["Si", 0.0, 0.8333, 0.17], ["Si", 0.0, 0.3333, 0.17], ["C", 1.0, 0.5, 0.184], ["C", 0.1667, 0.8333, 0.184], ["C", 0.0, 0.0, 0.184], ["C", 0.1667, 0.3333, 0.184], ["C", 0.3333, 0.6667, 0.184], ["C", 0.3333, 0.1667, 0.184], ["C", 0.5, 0.5, 0.184], ["C", 0.6667, 0.8333, 0.184], ["C", 0.5, 1.0, 0.184], ["C", 0.6667, 0.3333, 0.184], ["C", 0.8333, 0.6667, 0.184], ["C", 0.8333, 0.1667, 0.184], ["Si", 1.0, 0.5, 0.2266], ["Si", 0.1667, 0.8333, 0.2266], ["Si", 0.0, 0.0, 0.2266], ["Si", 0.1667, 0.3333, 0.2266], ["Si", 0.3333, 0.6667, 0.2266], ["Si", 0.3333, 0.1667, 0.2266], ["Si", 0.5, 0.5, 0.2266], ["Si", 0.6667, 0.8333, 0.2266], ["Si", 0.5, 1.0, 0.2266], ["Si", 0.6667, 0.3333, 0.2266], ["Si", 0.8333, 0.6667, 0.2266], ["Si", 0.8333, 0.1667, 0.2266], ["C", 0.1667, 0.6667, 0.2408], ["C", 0.3333, 0.0, 0.2408], ["C", 0.1667, 0.1667, 0.2408], ["C", 0.3333, 0.5, 0.2408], ["C", 0.5, 0.8333, 0.2408], ["C", 0.5, 0.3333, 0.2408], ["C", 0.6667, 0.6667, 0.2408], ["C", 0.8333, 0.0, 0.2408], ["C", 0.6667, 0.1667, 0.2408], ["C", 0.8333, 0.5, 0.2408], ["C", 0.0, 0.8333, 0.2408], ["C", 0.0, 0.3333, 0.2408], ["H", 0.1667, 0.6667, 0.2649], ["H", 0.3333, 0.0, 0.2649], ["H", 0.1667, 0.1667, 0.2649], ["H", 0.3333, 0.5, 0.2649], ["H", 0.5, 0.8333, 0.2649], ["H", 0.5, 0.3333, 0.2649], ["H", 0.6667, 0.6667, 0.2649], ["H", 0.8333, 0.0, 0.2649], ["H", 0.6667, 0.1667, 0.2649], ["H", 0.8333, 0.5, 0.2649], ["H", 0.0, 0.8333, 0.2649], ["H", 0.0, 0.3333, 0.2649], ["Zr", 0.0755, 0.3858, 0.7504], ["O", 0.4517, 0.2306, 0.7166], ["O", 0.6726, 0.345, 0.6551], ["O", 0.1723, 0.8569, 0.6547], ["O", 0.6304, 0.796, 0.9635], ["N", 0.5785, 0.6107, 0.9129], ["O", 0.0701, 0.4136, 0.7026], ["Zr", 0.2303, 0.2703, 0.8264], ["O", 0.134, 0.6748, 0.904], ["O", 0.1637, 0.0659, 0.7019], ["O", 0.415, 0.9713, 0.8963], ["O", 0.3429, 0.6921, 0.8592], ["Zr", 0.3213, 0.7909, 0.737], ["O", 0.3699, 0.4232, 0.7118], ["La", 0.7858, 0.8476, 0.9248], ["O", 0.8244, 0.9623, 0.7005], ["Zr", 0.3783, 0.0459, 0.7946], ["O", 0.3086, 0.6478, 0.6501], ["O", 0.1943, 0.3137, 0.7748], ["O", 0.7293, 0.1428, 0.7059], ["La", 0.1527, 0.2224, 0.9199], ["O", 0.8293, 0.6604, 0.9608], ["O", 0.4209, 0.262, 0.8118], ["Zr", 0.4025, 0.5748, 0.9425], ["O", 0.6885, 0.9798, 0.9043], ["O", 0.6227, 0.7862, 0.857], ["Zr", 0.3464, 0.0274, 0.9353], ["N", 0.287, 0.4905, 0.9037], ["O", 0.6524, 0.8374, 0.6528], ["Zr", 0.461, 0.5657, 0.8718], ["O", 0.5005, 0.0195, 0.9623], ["Zr", 0.3069, 0.0062, 0.6847], ["O", 0.4336, 0.7171, 0.7011], ["Zr", 0.8338, 0.0104, 0.7508], ["O", 0.3583, 0.1705, 0.6545], ["O", 0.8263, 0.0364, 0.7954], ["Zr", 0.5634, 0.4194, 0.6881], ["O", 0.719, 0.3894, 0.8271], ["La", 0.1753, 0.8663, 0.8685], ["O", 0.2328, 0.0593, 0.7666], ["Zr", 0.5926, 0.4862, 0.8099], ["O", 0.6067, 0.4962, 0.859], ["Zr", 0.28, 0.5125, 0.6818], ["O", 0.0289, 0.5941, 0.8478], ["Zr", 0.8352, 0.5739, 0.8602], ["O", 0.1166, 0.382, 0.8374], ["O", 0.563, 0.5241, 0.7673], ["Zr", 0.6327, 0.4577, 0.9313], ["O", 0.3279, 0.6853, 0.9645], ["O", 0.3787, 0.9955, 0.8376], ["La", 0.0321, 0.7614, 0.7701], ["O", 0.8023, 0.6686, 0.8141], ["O", 0.3038, 0.5906, 0.751], ["Zr", 0.5199, 0.6325, 0.7372], ["O", 0.8443, 0.1649, 0.9631], ["O", 0.909, 0.8733, 0.7516], ["O", 0.3168, 0.3029, 0.8673], ["O", 0.6796, 0.3455, 0.964], ["Zr", 0.9943, 0.6358, 0.9365], ["La", 0.8343, 0.266, 0.8111], ["Zr", 0.6216, 0.1981, 0.7336], ["O", 0.0385, 0.5048, 0.7804], ["O", 0.9874, 0.3081, 0.8992], ["O", 0.6565, 0.6142, 0.7075], ["O", 0.5117, 0.2519, 0.9151], ["O", 0.1699, 0.3273, 0.6539], ["O", 0.4932, 0.9889, 0.656], ["La", 0.5094, 0.2287, 0.8627], ["O", 0.9968, 0.9968, 0.6528], ["La", 0.9242, 0.797, 0.6935], ["La", 0.2633, 0.6152, 0.8089], ["N", 0.8199, 0.5025, 0.9061], ["O", 0.9901, 0.5005, 0.6519], ["Zr", 0.2475, 0.2059, 0.7385], ["O", 0.3231, 0.1668, 0.9628], ["O", 0.0417, 0.1813, 0.7291], ["O", 0.6687, 0.1142, 0.8515], ["O", 0.9164, 0.7827, 0.8722], ["La", 0.7571, 0.2167, 0.9242], ["Zr", 0.124, 0.498, 0.88], ["O", 0.2066, 0.3683, 0.9622], ["O", 0.5789, 0.1512, 0.7773], ["Zr", 0.5456, 0.9209, 0.8703], ["Zr", 0.8554, 0.352, 0.6801], ["O", 0.8563, 0.243, 0.7566], ["O", 0.6176, 0.8567, 0.7426], ["N", 0.8558, 0.1812, 0.6559], ["O", 0.7358, 0.3967, 0.7121], ["O", 0.9893, 0.0032, 0.9596], ["O", 0.5035, 0.4811, 0.9659], ["O", 0.4198, 0.514, 0.8224], ["O", 0.1884, 0.0186, 0.9073], ["Zr", 0.9983, 0.144, 0.6816], ["Zr", 0.613, 0.9278, 0.6875], ["O", 0.1082, 0.0547, 0.8305], ["O", 0.4567, 0.9877, 0.7151], ["O", 0.166, 0.8364, 0.9607], ["O", 0.4775, 0.4911, 0.6545], ["O", 0.9966, 0.4956, 0.9636], ["La", 0.8494, 0.8945, 0.8322], ["N", 0.142, 0.7835, 0.7218], ["O", 0.8209, 0.6543, 0.6536], ["N", 0.2843, 0.8311, 0.7807]]}, "structure_after_r2scan": {"lattice_angstrom": [[9.228, 5.328, 0.0], [-9.228, 5.328, 0.0], [0.0, 0.0, 44.439]], "sites_fractional": [["Si", 1.0, 0.502, 0.6154], ["Si", 0.167, 0.8366, 0.6178], ["Si", 0.9989, 0.9972, 0.616], ["Si", 0.1669, 0.3308, 0.6154], ["Si", 0.3292, 0.6646, 0.6145], ["Si", 0.3388, 0.1692, 0.6167], ["Si", 0.4967, 0.5003, 0.6171], ["Si", 0.6639, 0.8325, 0.6165], ["Si", 0.4995, 0.9968, 0.618], ["Si", 0.6681, 0.3349, 0.617], ["Si", 0.8301, 0.663, 0.6177], ["Si", 0.8385, 0.1688, 0.6171], ["C", 0.1652, 0.67, 0.6023], ["C", 0.3352, 0.0008, 0.6032], ["C", 0.1684, 0.1646, 0.6028], ["C", 0.332, 0.4983, 0.6018], ["C", 0.498, 0.8324, 0.6023], ["C", 0.5023, 0.3362, 0.6029], ["C", 0.6648, 0.6659, 0.6033], ["C", 0.833, 0.9994, 0.6027], ["C", 0.667, 0.1658, 0.6042], ["C", 0.8322, 0.4993, 0.6021], ["C", 0.9984, 0.8307, 0.6033], ["C", 0.0026, 0.3353, 0.602], ["Si", 0.166, 0.6678, 0.5599], ["Si", 0.3337, 0.9998, 0.5604], ["Si", 0.1671, 0.1661, 0.56], ["Si", 0.3332, 0.4994, 0.5596], ["Si", 0.4997, 0.8336, 0.56], ["Si", 0.5007, 0.3341, 0.5602], ["Si", 0.6662, 0.6663, 0.5605], ["Si", 0.8331, 0.9999, 0.5602], ["Si", 0.6666, 0.1663, 0.5607], ["Si", 0.8328, 0.4998, 0.56], ["Si", 0.9996, 0.8324, 0.5604], ["Si", 0.0004, 0.3336, 0.5598], ["C", 0.1667, 0.5, 0.546], ["C", 0.3333, 0.8333, 0.546], ["C", 0.1667, 1.0, 0.546], ["C", 0.3333, 0.3333, 0.546], ["C", 0.5, 0.6667, 0.546], ["C", 0.5, 0.1667, 0.546], ["C", 0.6667, 0.5, 0.546], ["C", 0.8333, 0.8333, 0.546], ["C", 0.6667, 1.0, 0.546], ["C", 0.8333, 0.3333, 0.546], ["C", 0.0, 0.6667, 0.546], ["C", 0.0, 0.1667, 0.546], ["Si", 0.1667, 0.5, 0.5034], ["Si", 0.3333, 0.8333, 0.5034], ["Si", 0.1667, 1.0, 0.5034], ["Si", 0.3333, 0.3333, 0.5034], ["Si", 0.5, 0.6667, 0.5034], ["Si", 0.5, 0.1667, 0.5034], ["Si", 0.6667, 0.5, 0.5034], ["Si", 0.8333, 0.8333, 0.5034], ["Si", 0.6667, 1.0, 0.5034], ["Si", 0.8333, 0.3333, 0.5034], ["Si", 0.0, 0.6667, 0.5034], ["Si", 0.0, 0.1667, 0.5034], ["C", 0.1667, 0.6667, 0.4892], ["C", 0.3333, 0.0, 0.4892], ["C", 0.1667, 0.1667, 0.4892], ["C", 0.3333, 0.5, 0.4892], ["C", 0.5, 0.8333, 0.4892], ["C", 0.5, 0.3333, 0.4892], ["C", 0.6667, 0.6667, 0.4892], ["C", 0.8333, 0.0, 0.4892], ["C", 0.6667, 0.1667, 0.4892], ["C", 0.8333, 0.5, 0.4892], ["C", 0.0, 0.8333, 0.4892], ["C", 0.0, 0.3333, 0.4892], ["Si", 0.1667, 0.6667, 0.4467], ["Si", 0.3333, 0.0, 0.4467], ["Si", 0.1667, 0.1667, 0.4467], ["Si", 0.3333, 0.5, 0.4467], ["Si", 0.5, 0.8333, 0.4467], ["Si", 0.5, 0.3333, 0.4467], ["Si", 0.6667, 0.6667, 0.4467], ["Si", 0.8333, 0.0, 0.4467], ["Si", 0.6667, 0.1667, 0.4467], ["Si", 0.8333, 0.5, 0.4467], ["Si", 0.0, 0.8333, 0.4467], ["Si", 0.0, 0.3333, 0.4467], ["C", 1.0, 0.5, 0.4327], ["C", 0.1667, 0.8333, 0.4327], ["C", 0.0, 0.0, 0.4327], ["C", 0.1667, 0.3333, 0.4327], ["C", 0.3333, 0.6667, 0.4327], ["C", 0.3333, 0.1667, 0.4327], ["C", 0.5, 0.5, 0.4327], ["C", 0.6667, 0.8333, 0.4327], ["C", 0.5, 1.0, 0.4327], ["C", 0.6667, 0.3333, 0.4327], ["C", 0.8333, 0.6667, 0.4327], ["C", 0.8333, 0.1667, 0.4327], ["Si", 1.0, 0.5, 0.39], ["Si", 0.1667, 0.8333, 0.39], ["Si", 0.0, 0.0, 0.39], ["Si", 0.1667, 0.3333, 0.39], ["Si", 0.3333, 0.6667, 0.39], ["Si", 0.3333, 0.1667, 0.39], ["Si", 0.5, 0.5, 0.39], ["Si", 0.6667, 0.8333, 0.39], ["Si", 0.5, 1.0, 0.39], ["Si", 0.6667, 0.3333, 0.39], ["Si", 0.8333, 0.6667, 0.39], ["Si", 0.8333, 0.1667, 0.39], ["C", 0.1667, 0.6667, 0.3758], ["C", 0.3333, 0.0, 0.3758], ["C", 0.1667, 0.1667, 0.3758], ["C", 0.3333, 0.5, 0.3758], ["C", 0.5, 0.8333, 0.3758], ["C", 0.5, 0.3333, 0.3758], ["C", 0.6667, 0.6667, 0.3758], ["C", 0.8333, 0.0, 0.3758], ["C", 0.6667, 0.1667, 0.3758], ["C", 0.8333, 0.5, 0.3758], ["C", 0.0, 0.8333, 0.3758], ["C", 0.0, 0.3333, 0.3758], ["H", 0.1667, 0.6667, 0.3518], ["H", 0.3333, 0.0, 0.3518], ["H", 0.1667, 0.1667, 0.3518], ["H", 0.3333, 0.5, 0.3518], ["H", 0.5, 0.8333, 0.3518], ["H", 0.5, 0.3333, 0.3518], ["H", 0.6667, 0.6667, 0.3518], ["H", 0.8333, 0.0, 0.3518], ["H", 0.6667, 0.1667, 0.3518], ["H", 0.8333, 0.5, 0.3518], ["H", 0.0, 0.8333, 0.3518], ["H", 0.0, 0.3333, 0.3518], ["Si", 0.999, 0.4968, 0.0013], ["Si", 0.1658, 0.8339, 0.9991], ["Si", 0.996, 0.0002, 0.9968], ["Si", 0.1728, 0.3389, 0.9995], ["Si", 0.3321, 0.673, 0.0011], ["Si", 0.3298, 0.1662, 0.9999], ["Si", 0.5016, 0.495, 0.0029], ["Si", 0.6591, 0.827, 0.9999], ["Si", 0.5017, 0.0035, 0.9993], ["Si", 0.6683, 0.3324, 0.0009], ["Si", 0.8316, 0.6651, 0.9993], ["Si", 0.8351, 0.164, 0.9999], ["C", 0.1635, 0.667, 0.0143], ["C", 0.3321, 0.9997, 0.0135], ["C", 0.1637, 0.1668, 0.013], ["C", 0.337, 0.5048, 0.0145], ["C", 0.4993, 0.8367, 0.0144], ["C", 0.499, 0.3281, 0.0151], ["C", 0.6673, 0.6646, 0.0145], ["C", 0.8299, 0.995, 0.0133], ["C", 0.669, 0.1668, 0.0141], ["C", 0.8338, 0.5007, 0.0144], ["C", 0.9988, 0.834, 0.0122], ["C", 0.0025, 0.3325, 0.0139], ["Si", 0.166, 0.6671, 0.0567], ["Si", 0.3329, 0.9997, 0.0562], ["Si", 0.1654, 0.1662, 0.056], ["Si", 0.3338, 0.5009, 0.0569], ["Si", 0.5002, 0.8345, 0.0567], ["Si", 0.4996, 0.3317, 0.0571], ["Si", 0.6675, 0.6667, 0.0568], ["Si", 0.8327, 0.9988, 0.056], ["Si", 0.6669, 0.1663, 0.0565], ["Si", 0.8334, 0.5005, 0.0567], ["Si", 0.9996, 0.8336, 0.0557], ["Si", 0.0006, 0.3329, 0.0565], ["C", 0.1667, 0.5, 0.0707], ["C", 0.3333, 0.8333, 0.0707], ["C", 0.1667, 1.0, 0.0707], ["C", 0.3333, 0.3333, 0.0707], ["C", 0.5, 0.6667, 0.0707], ["C", 0.5, 0.1667, 0.0707], ["C", 0.6667, 0.5, 0.0707], ["C", 0.8333, 0.8333, 0.0707], ["C", 0.6667, 1.0, 0.0707], ["C", 0.8333, 0.3333, 0.0707], ["C", 0.0, 0.6667, 0.0707], ["C", 0.0, 0.1667, 0.0707], ["Si", 0.1667, 0.5, 0.1133], ["Si", 0.3333, 0.8333, 0.1133], ["Si", 0.1667, 1.0, 0.1133], ["Si", 0.3333, 0.3333, 0.1133], ["Si", 0.5, 0.6667, 0.1133], ["Si", 0.5, 0.1667, 0.1133], ["Si", 0.6667, 0.5, 0.1133], ["Si", 0.8333, 0.8333, 0.1133], ["Si", 0.6667, 1.0, 0.1133], ["Si", 0.8333, 0.3333, 0.1133], ["Si", 0.0, 0.6667, 0.1133], ["Si", 0.0, 0.1667, 0.1133], ["C", 0.1667, 0.6667, 0.1275], ["C", 0.3333, 0.0, 0.1275], ["C", 0.1667, 0.1667, 0.1275], ["C", 0.3333, 0.5, 0.1275], ["C", 0.5, 0.8333, 0.1275], ["C", 0.5, 0.3333, 0.1275], ["C", 0.6667, 0.6667, 0.1275], ["C", 0.8333, 0.0, 0.1275], ["C", 0.6667, 0.1667, 0.1275], ["C", 0.8333, 0.5, 0.1275], ["C", 0.0, 0.8333, 0.1275], ["C", 0.0, 0.3333, 0.1275], ["Si", 0.1667, 0.6667, 0.17], ["Si", 0.3333, 0.0, 0.17], ["Si", 0.1667, 0.1667, 0.17], ["Si", 0.3333, 0.5, 0.17], ["Si", 0.5, 0.8333, 0.17], ["Si", 0.5, 0.3333, 0.17], ["Si", 0.6667, 0.6667, 0.17], ["Si", 0.8333, 0.0, 0.17], ["Si", 0.6667, 0.1667, 0.17], ["Si", 0.8333, 0.5, 0.17], ["Si", 0.0, 0.8333, 0.17], ["Si", 0.0, 0.3333, 0.17], ["C", 1.0, 0.5, 0.184], ["C", 0.1667, 0.8333, 0.184], ["C", 0.0, 0.0, 0.184], ["C", 0.1667, 0.3333, 0.184], ["C", 0.3333, 0.6667, 0.184], ["C", 0.3333, 0.1667, 0.184], ["C", 0.5, 0.5, 0.184], ["C", 0.6667, 0.8333, 0.184], ["C", 0.5, 1.0, 0.184], ["C", 0.6667, 0.3333, 0.184], ["C", 0.8333, 0.6667, 0.184], ["C", 0.8333, 0.1667, 0.184], ["Si", 1.0, 0.5, 0.2266], ["Si", 0.1667, 0.8333, 0.2266], ["Si", 0.0, 0.0, 0.2266], ["Si", 0.1667, 0.3333, 0.2266], ["Si", 0.3333, 0.6667, 0.2266], ["Si", 0.3333, 0.1667, 0.2266], ["Si", 0.5, 0.5, 0.2266], ["Si", 0.6667, 0.8333, 0.2266], ["Si", 0.5, 1.0, 0.2266], ["Si", 0.6667, 0.3333, 0.2266], ["Si", 0.8333, 0.6667, 0.2266], ["Si", 0.8333, 0.1667, 0.2266], ["C", 0.1667, 0.6667, 0.2408], ["C", 0.3333, 0.0, 0.2408], ["C", 0.1667, 0.1667, 0.2408], ["C", 0.3333, 0.5, 0.2408], ["C", 0.5, 0.8333, 0.2408], ["C", 0.5, 0.3333, 0.2408], ["C", 0.6667, 0.6667, 0.2408], ["C", 0.8333, 0.0, 0.2408], ["C", 0.6667, 0.1667, 0.2408], ["C", 0.8333, 0.5, 0.2408], ["C", 0.0, 0.8333, 0.2408], ["C", 0.0, 0.3333, 0.2408], ["H", 0.1667, 0.6667, 0.2649], ["H", 0.3333, 0.0, 0.2649], ["H", 0.1667, 0.1667, 0.2649], ["H", 0.3333, 0.5, 0.2649], ["H", 0.5, 0.8333, 0.2649], ["H", 0.5, 0.3333, 0.2649], ["H", 0.6667, 0.6667, 0.2649], ["H", 0.8333, 0.0, 0.2649], ["H", 0.6667, 0.1667, 0.2649], ["H", 0.8333, 0.5, 0.2649], ["H", 0.0, 0.8333, 0.2649], ["H", 0.0, 0.3333, 0.2649], ["Zr", 0.072, 0.3717, 0.7503], ["O", 0.4576, 0.2242, 0.7144], ["O", 0.6749, 0.3429, 0.6549], ["O", 0.1757, 0.8574, 0.6552], ["O", 0.6322, 0.7952, 0.9638], ["N", 0.5742, 0.6027, 0.9131], ["O", 0.0682, 0.3931, 0.7016], ["Zr", 0.2258, 0.2591, 0.8267], ["O", 0.1353, 0.6675, 0.905], ["O", 0.1714, 0.0477, 0.7029], ["O", 0.4159, 0.9697, 0.8962], ["O", 0.3438, 0.6839, 0.8598], ["Zr", 0.2976, 0.7676, 0.7369], ["O", 0.371, 0.415, 0.7118], ["La", 0.7813, 0.8415, 0.9248], ["O", 0.8226, 0.9595, 0.7009], ["Zr", 0.3728, 0.0291, 0.7939], ["O", 0.3097, 0.6455, 0.6507], ["O", 0.1859, 0.3032, 0.7758], ["O", 0.7102, 0.1322, 0.7018], ["La", 0.1444, 0.2104, 0.922], ["O", 0.828, 0.6565, 0.9608], ["O", 0.417, 0.2503, 0.8126], ["Zr", 0.397, 0.5669, 0.9428], ["O", 0.6846, 0.9752, 0.9046], ["O", 0.6244, 0.777, 0.8586], ["Zr", 0.3465, 0.025, 0.9354], ["N", 0.2828, 0.4804, 0.9041], ["O", 0.6503, 0.8344, 0.653], ["Zr", 0.4568, 0.5542, 0.872], ["O", 0.4997, 0.017, 0.9624], ["Zr", 0.3268, 0.0172, 0.6821], ["O", 0.4293, 0.7041, 0.7021], ["Zr", 0.8395, 0.99, 0.7504], ["O", 0.3643, 0.1778, 0.6537], ["O", 0.83, 0.0258, 0.7945], ["Zr", 0.5685, 0.4175, 0.6877], ["O", 0.7165, 0.3767, 0.8277], ["La", 0.1698, 0.856, 0.8691], ["O", 0.2431, 0.0661, 0.767], ["Zr", 0.5867, 0.4709, 0.8104], ["O", 0.6048, 0.4857, 0.8593], ["Zr", 0.2838, 0.5032, 0.6805], ["O", 0.0293, 0.5921, 0.8483], ["Zr", 0.831, 0.5627, 0.8612], ["O", 0.1183, 0.3751, 0.839], ["O", 0.561, 0.511, 0.7675], ["Zr", 0.6319, 0.4531, 0.9316], ["O", 0.3274, 0.6813, 0.9645], ["O", 0.3667, 0.9832, 0.837], ["La", 0.9992, 0.7046, 0.7728], ["O", 0.7992, 0.6554, 0.8141], ["O", 0.2961, 0.577, 0.7521], ["Zr", 0.5172, 0.6211, 0.7377], ["O", 0.8437, 0.163, 0.9636], ["O", 0.9069, 0.8496, 0.7515], ["O", 0.3184, 0.2976, 0.8672], ["O", 0.6766, 0.3407, 0.9643], ["Zr", 0.9972, 0.6358, 0.9373], ["La", 0.8183, 0.243, 0.8091], ["Zr", 0.6258, 0.1907, 0.7335], ["O", 0.0235, 0.4765, 0.782], ["O", 0.9837, 0.2974, 0.9001], ["O", 0.6566, 0.6068, 0.7081], ["O", 0.5094, 0.246, 0.9155], ["O", 0.1708, 0.3219, 0.653], ["O", 0.4913, 0.9853, 0.6558], ["La", 0.5008, 0.215, 0.8629], ["O", 0.0007, 0.9985, 0.6531], ["La", 0.9389, 0.7925, 0.6944], ["La", 0.2556, 0.5995, 0.8098], ["N", 0.8191, 0.4933, 0.9067], ["O", 0.9909, 0.4998, 0.6521], ["Zr", 0.2521, 0.1988, 0.7373], ["O", 0.3199, 0.1624, 0.9629], ["O", 0.044, 0.1674, 0.7293], ["O", 0.66, 0.0915, 0.8487], ["O", 0.9106, 0.7716, 0.8734], ["La", 0.7521, 0.2109, 0.9253], ["Zr", 0.1185, 0.487, 0.8809], ["O", 0.2041, 0.3639, 0.9629], ["O", 0.5755, 0.1358, 0.7773], ["Zr", 0.5415, 0.9084, 0.8707], ["Zr", 0.857, 0.351, 0.68], ["O", 0.8458, 0.2272, 0.7532], ["O", 0.6218, 0.8437, 0.7427], ["N", 0.8611, 0.183, 0.6555], ["O", 0.7397, 0.3927, 0.7128], ["O", 0.9875, 0.0007, 0.9598], ["O", 0.5018, 0.4775, 0.966], ["O", 0.4206, 0.5079, 0.8224], ["O", 0.1839, 0.0098, 0.9081], ["Zr", 0.9943, 0.1416, 0.6812], ["Zr", 0.6068, 0.9131, 0.6886], ["O", 0.0994, 0.0472, 0.8334], ["O", 0.4403, 0.9686, 0.7159], ["O", 0.1653, 0.8327, 0.9611], ["O", 0.4765, 0.4897, 0.6546], ["O", 0.9964, 0.4944, 0.9639], ["La", 0.8443, 0.8814, 0.8322], ["N", 0.1009, 0.7219, 0.7251], ["O", 0.8217, 0.6525, 0.6542], ["N", 0.2664, 0.8114, 0.7808]]}, "definitions": "The barrier for holes is the channel's valence edge less the insulator's, and that for electrons is the insulator's conduction edge less the channel's. By our own rule, the glass's valence edge passes over one filled level for every 20 anions, which in oxides usually puts it 0.2 to 0.7 eV under the highest, and with nitrogen can put it further. Its conduction edge passes over up to as many empty levels that are spread over fewer than ten atoms.", "run_times": ["r²SCAN and HSE06 on the channel's crystal (8 atoms): 8 s on 16 vCPUs (Intel Xeon).", "melt, quench and vibrations of the glass with PET-MAD, 6 runs (94 atoms): 1,586 to 2,469 s each on 4 vCPUs (AMD EPYC).", "r²SCAN relaxation of the glass in the DFT code, 6 runs (94 atoms): 248 to 371 s each on 16 vCPUs (Intel Xeon).", "levels of the glass in the DFT code, once with HSE06 and twice with dielectric-dependent PBE0, 6 runs (94 atoms): 337 to 538 s each on 16 vCPUs (Intel Xeon).", "melt and quench of the insulator on the channel with PET-MAD, 10 runs (271 atoms): 1,190 to 2,723 s each on 16 vCPUs (AMD EPYC).", "r²SCAN relaxation of the stack in the DFT code, 10 runs (367 atoms): 217 to 417 s each on 16 vCPUs (Intel Xeon)."]}